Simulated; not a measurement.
{"series": "Ru(C6H6)(chd)* + O* → Ru(cyclo[CCHCHCHCHCH])(chd)* + OH* (chd is 1,3-cyclohexadiene, C6H8) (C6H6 is benzene, C6H6) on Ru(10-15)", "what_changes": "the layer that covers the face", "about": "These values are gathered from the members' own records, and the series may have further members that aren't given here. A pair of members is compared in the methods that have both. The methods disagree on it if two put it in opposite orders, each by more than any stated margin, and it's otherwise too close to tell if one is within that margin. Signs are counted likewise. A percentage is null where the mean size is within the margin. Agreement between methods doesn't show that they're right.", "quantities": [{"quantity": "the top above the reactants, in eV", "methods_and_checks": ["Plane-wave PAW DFT. rev-vdW-DF2 made the structures and vibrations, from starts that learned potentials proposed, and r²SCAN+rVV10, optB88-vdW and RPBE are single points on those structures. optB88-vdW is close kin to rev-vdW-DF2, so their agreement shows little. RPBE has no dispersion, so it binds large fragments too weakly, to the slab and to each other. A star marks what is adsorbed. Energies are electronic, with no zero-point energy unless they say so. PET-MAD ran with D3 dispersion. A covered cell keeps its whole layer, and no barrier to getting through that is counted. Against 15 barriers of small molecules on Ru, Rh, Ir and NiAl, derived from measurements (three are those of functionals that match molecular beams, one of them RPBE), the mean absolute error was 0.41 eV (46% of the mean size) in rev-vdW-DF2, 0.50 (55%) in r²SCAN+rVV10, 0.35 (39%) in optB88-vdW and 0.16 (18%) in RPBE. On average rev-vdW-DF2 put the 7 from the gas 0.56 eV (77%) too low, the 5 splittings on the surface 0.29 eV (31%) too low and the 3 recombinations 0.28 eV (22%) too high. In rev-vdW-DF2, 29 differences between them of over 0.2 eV (0.87 on average) were 58% off, and 86% had the right sign. So rev-vdW-DF2 missed our pass mark (0.2 eV and 25%, with differences under 50% off and 85% right in sign). RPBE met it. Trends between faces are barely tested. No measured case had a halogen, a precursor or a large ligand, or was on Mo or a silicide. That check is of clean faces. Among spectators only two values were checked, water's binding among O on Ru and CO's barrier to burning among O on Rh (with 0.44 of a layer, against the measured 0.5), and the mean absolute error was 0.18 eV (20% of the mean size) in rev-vdW-DF2, 0.33 (37%) in r²SCAN+rVV10, 0.18 (21%) in optB88-vdW and 0.27 (30%) in RPBE. These are too few for a pass."], "members": [{"member": "none", "rev-vdW-DF2": 1.24, "r²SCAN+rVV10": 1.36, "optB88-vdW": 1.22, "RPBE": 1.36}, {"member": "O*, 10 in the cell, or 5.9 a nm²", "note": "Its own record lists doubts. ", "rev-vdW-DF2": 1.28, "r²SCAN+rVV10": 1.28, "optB88-vdW": 1.35, "RPBE": 1.31}], "agreement": {"margin": 0.05, "all methods but RPBE": {"on_each_member's_sign": {"agree": 2, "disagree": 0}, "on_each_pair's_order": {"agree": 0, "disagree": 1}}, "all methods": {"on_each_member's_sign": {"agree": 2, "disagree": 0}, "on_each_pair's_order": {"agree": 0, "disagree": 1}}, "r²SCAN+rVV10 against rev-vdW-DF2": {"on_each_member's_sign": {"agree": 2, "disagree": 0}, "on_each_pair's_order": {"agree": 0, "disagree": 0, "too_close_to_tell": 1}, "mean_difference": 0.06, "mean_absolute_difference_as_percent_of_the_mean_size": 4.8, "mean_absolute_difference_in_changes_between_members_as_percent_of_their_mean_size": null}, "optB88-vdW against rev-vdW-DF2": {"on_each_member's_sign": {"agree": 2, "disagree": 0}, "on_each_pair's_order": {"agree": 0, "disagree": 0, "too_close_to_tell": 1}, "mean_difference": 0.025, "mean_absolute_difference_as_percent_of_the_mean_size": 3.6, "mean_absolute_difference_in_changes_between_members_as_percent_of_their_mean_size": null}, "RPBE against rev-vdW-DF2": {"on_each_member's_sign": {"agree": 2, "disagree": 0}, "on_each_pair's_order": {"agree": 0, "disagree": 0, "too_close_to_tell": 1}, "mean_difference": 0.075, "mean_absolute_difference_as_percent_of_the_mean_size": 6.0, "mean_absolute_difference_in_changes_between_members_as_percent_of_their_mean_size": null}}}]}